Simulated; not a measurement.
{"step": "Zn(C2H5)2Cl* + Cu* → Zn(C2H5)Cl* + Cu(C2H5)*", "face": "Cu(111)", "about": "Part of a network of reactions for the thermal atomic layer deposition of Cu on itself. The slab was cut from the crystal at rev-vdW-DF2's lattice (a = 3.608 Å), and is 6.2 Å thick, with its lowest 50% of atoms held. In rev-vdW-DF2's tests of this slab with Cl, CO and an adatom, a finer k-mesh than the energies' moved an energy of adsorption by up to 0.02 eV (1.4%), a wider cell (where the site was the same) by 0.03 eV (2.2%), and more held layers by 0.04 eV (3.0%), where the percentages are of those energies' mean size.", "method": "Plane-wave PAW DFT in our DFT code. rev-vdW-DF2 made the structures and vibrations, from starts that learned potentials proposed, and r²SCAN+rVV10, optB88-vdW and RPBE are single points on those structures. optB88-vdW is close kin to rev-vdW-DF2, so their agreement shows little, and RPBE has no dispersion, so it binds large fragments too weakly. A star marks what is adsorbed. Each fragment is alone in its cell on a clean face, where a film that grows is crowded and rough. Energies are electronic, with no zero-point energy unless they say so. The slab is Cu64, with its lowest 32 atoms held, in a cell of 0.90 nm² by 27.5 Å, with a dipole correction. Its k-mesh is 2×2 shifted for structures and 4×4 shifted for energies, which are extrapolated from a Gaussian smearing of 0.2 eV. Each energy had a search for lower electronic states. rev-vdW-DF2's also tested for a magnet, and the other methods have spin only where it found one. Wavenumbers are with the slab held still, so by the reduced mass the stretch of a bond to one of its atoms is too low, by up to about half where that atom is much the lighter. Reactants and products are each at their lowest found, and apart, from runs that aren't among those timed here. Atoms count as bonded within 1.22 times the sum of their covalent radii plus 0.1 Å, and hollows of different stacking aren't told apart.", "search": "The learned potential PET-MAD began 36 scans and 80 guesses with the bonds half made, and refined the lowest. DFT tried 1 of the lowest paths, and a lower one may exist. Moves between sites and conformers are taken to be faster than the step. One calculator jumped between all these structures, which is the likely cause of any warning on its trajectory's energy.", "known_errors": ["Against 15 barriers of small molecules on Ru, Rh, Ir and NiAl, derived from measurements (three are those of functionals that match molecular beams, one of them RPBE), the mean absolute error was 0.41 eV (46% of the mean size) in rev-vdW-DF2, 0.50 (55%) in r²SCAN+rVV10, 0.35 (39%) in optB88-vdW and 0.16 (18%) in RPBE. On average rev-vdW-DF2 put the 7 from the gas 0.56 eV (77%) too low, the 5 splittings on the surface 0.29 eV (31%) too low and the 3 recombinations 0.28 eV (22%) too high. In rev-vdW-DF2, 29 differences between them of over 0.2 eV (0.87 on average) were 58% off, and 86% had the right sign. So rev-vdW-DF2 missed our pass mark (0.2 eV and 25%, with differences under 50% off and 85% right in sign). RPBE met it. Trends between faces are barely tested. No measured case had a halogen, a precursor or a large ligand, or was on Mo or a silicide.", "In all 26 whole reactions that were checked against tabulated enthalpies (of metal halides, carbonyls and RuO₄), all four methods put the way from the gaseous precursor to the film too far uphill, by a mean 1.6 to 1.9 eV a molecule (47% to 57% of the mean size). Their spread doesn't show this error, and how it's shared among the steps is unknown.", "A random 162 steps were searched again on PET-MAD alone, about three times as hard and from another seed. In rev-vdW-DF2 its top was over 0.1 eV lower (about 14% of a typical barrier) in 24, and that much higher in 11. Only 10 of the lower ones were converged saddles that lead to the products, and those were at most 0.5 eV lower.", "As a test of the program alone, VASP made r²SCAN+rVV10 single points on the same structures for 1099 steps of smaller fragments without spin. Its barriers differed from our DFT code's by a mean 0.004 eV (0.6% of their mean size), and by at most 0.03."], "outcome": "On the lowest proposed path DFT couldn't converge this step's saddle, so the barrier is only an estimate, which may be too high or too low. The top is no stationary point: DFT relaxed it with its reacting coordinates held where PET-MAD's path was highest, and with springs on any other bond within the adsorbate that was about to part. ", "in_rev-vdW-DF2": {"apart": {"Cu*": "Cu to 3 Cu", "Cu(C2H5)*": "Cu to 3 Cu"}, "along_the_path": {"top": {"eV_against_the_top_on_the_structures_mesh": 0.0, "parting_Zn1–C9_Å": 1.96, "forming_C9–Cu17_Å": 3.91, "bonded": "Cu to 3 Cu"}}, "at_the_top": {"bonds_to_the_slab_Å": {"Cu17–Cu(s)": [2.38, 2.39, 2.45]}, "own_bonds_Å": {"Zn1–C2": 1.96, "C2–C5": 1.53, "Zn1–C9": 1.96, "C9–C12": 1.53, "Zn1–Cl16": 2.61, "Cl16–Cu17": 2.2}, "bader_charge_e": -0.26, "bader_charges_e": {"Zn1": 0.76, "C2": -0.27, "C5": 0.05, "C9": -0.31, "C12": 0.03, "Cl16": -0.56, "Cu17": 0.24}, "work_function_eV": {"clean": 5.02, "with_it": 5.07}, "d_band_centre_of_the_bonded_atoms_when_clean_eV": -2.44, "largest_move_of_a_slab_atom_Å": 0.13, "wavenumbers_cm-1": "49i 22i 10i 19 30 49 54 61 88 95 99 102 125 171 196 206 237 270 287 457 540 577 628 860 882 910 937 987 1000 1062 1149 1183 1218 1341 1356 1364 1405 1423 1430 1446 1450 2694 2818 2882 2917 2924 2950 2956 2975 2992 3002", "structure_Å": "Zn1 0.00 0.00 4.18; C2 -1.00 -0.05 5.86; H3 -0.30 -0.42 6.63; H4 -1.20 1.00 6.13; C5 -2.30 -0.86 5.88; H6 -2.12 -1.92 5.66; H7 -2.79 -0.80 6.87; H8 -3.03 -0.50 5.14; C9 1.31 0.60 2.84; H10 0.63 0.88 1.99; H11 1.89 -0.28 2.53; C12 2.20 1.77 3.26; H13 2.82 1.51 4.13; H14 2.90 2.10 2.46; H15 1.60 2.66 3.53; Cl16 -1.14 -1.90 2.79; Cu17 0.46 -3.08 1.84; Cu(s) -0.67 -4.00 -0.06; Cu(s) 1.89 -3.96 0.05; Cu(s) 0.65 -1.72 -0.10"}}, "notes": ["Zn(C2H5)2Cl* has no energy, as it relaxed to Zn(C2H5)* + C2H5* + Cl*.", "Zn(C2H5)Cl* has no energy, as it relaxed to Zn(C2H5)* + Cl*."], "run_times": ["a search for a fragment's poses with the learned potential PET-MAD (80 atoms): 1,635 s on 16 vCPUs (Intel Xeon).", "a search for a step's saddles with the learned potential PET-MAD (81 atoms): 2,741 s on 16 vCPUs (Intel Xeon).", "rev-vdW-DF2 search for a saddle and its ends in our DFT code, with the learned potential PET-MAD choosing the steps (81 atoms): 531 s on 16 vCPUs (Intel Xeon).", "rev-vdW-DF2 relaxation of a slab in our DFT code (64 atoms): 33 s on 16 vCPUs (AMD EPYC).", "rev-vdW-DF2 single point on a slab in our DFT code, with a search for lower electronic states, 3 runs (64 to 81 atoms): 21 to 1,143 s each on 16 vCPUs (AMD EPYC, Intel Xeon).", "r²SCAN+rVV10 single point on a slab in our DFT code, with a search for lower electronic states, 2 runs (64 to 81 atoms): 262 to 349 s each on 16 vCPUs (AMD EPYC, Intel Xeon).", "optB88-vdW single point on a slab in our DFT code, with a search for lower electronic states, 2 runs (64 to 81 atoms): 90 to 155 s each on 16 vCPUs (AMD EPYC, Intel Xeon).", "RPBE single point on a slab in our DFT code, with a search for lower electronic states, 2 runs (64 to 81 atoms): 70 to 87 s each on 16 vCPUs (AMD EPYC, Intel Xeon).", "rev-vdW-DF2 force constants of an adsorbate by finite differences in our DFT code, 3 runs (81 atoms): 645 to 1,115 s each on 16 vCPUs (AMD EPYC, Intel Xeon)."]}